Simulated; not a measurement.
{"formula": "Sn4As3", "space_group": "R-3m", "property": "the optical frequencies, with the atoms that move in each", "method": {"name": "lattice dynamics at Γ, starting from the crystal as relaxed in HSE06+D3", "program": "our DFT code", "run_in": "HSE06+D3", "as_run": ["Our DFT code calculated the vibrations at Γ from displacements in HSE06+D3, for the relaxed crystal. No second code here has checked a metal's vibrations in a hybrid."], "in_general": "The harmonic frequencies at the zone centre of the primitive cell are calculated in the ground state's own method and magnetic order, for a metal or an insulator. They leave out the longitudinal shift, anharmonicity and the rest of the zone, so they can't show that a crystal is stable. Against 15 or more crystals' measurements, r²SCAN's and HSE06's highest frequency was typically 2 or 3% off, more if soft. Our DFT code gives the force constants, or VASP the forces on displaced atoms, from which our own scripts take them. The scripts impose the crystal's symmetry and the acoustic sum rule, and find the modes."}, "notes": ["Our DFT code calculated the vibrations at Γ from displacements in HSE06+D3, for the relaxed crystal. No second code here has checked a metal's vibrations in a hybrid."], "values": {"lowest_optical_vibration_at_Γ_in_cm⁻¹": 52, "highest_vibration_at_Γ_without_the_longitudinal_shift_in_cm⁻¹": 181}, "structure": {"cell": {"a": 4.009, "c": 36.244}, "sites": [["Sn", "6c", 0, 0, 0.1356], ["Sn", "6c", 0, 0, 0.2889], ["As", "3a", 0, 0, 0], ["As", "6c", 0, 0, 0.4299]], "relaxed_in": "HSE06+D3", "starting_structure": "a calculated one from the Materials Project"}, "notes_on_the_results": {"notes": ["Optical vibrations at Γ in cm⁻¹, each with the element that has the largest share of its kinetic energy: 52 (×2, 79% Sn), 59 (×2, 72% Sn), 79 (72% Sn), 88 (61% Sn), 92 (×2, 94% Sn), 121 (76% As), 126 (×2, 76% As), 145 (81% Sn), 159 (×2, 66% As), 171 (×2, 71% As), 173 (58% Sn), 181 (64% As).", "Each element's frequency in cm⁻¹, if one of its atoms moved in every primitive cell, all in step, with the other atoms held, as a root mean square over sites and directions: Sn 102 and As 132. The root mean square of all the frequencies at Γ, with the three acoustic ones as zero, is 116 cm⁻¹."]}, "run_times": {"this_calculation": ["Our DFT code, HSE06+D3 finite-difference Γ-point phonons with their ground state (7 atoms, 675 k-points): 66 min on 32 vCPUs (Intel Xeon).", "Our DFT code, r²SCAN+rVV10 single point with band energies (7 atoms, 338 k-points, bands at 140 k-points): 20 s on 16 vCPUs (Intel Xeon).", "Together these used 36 vCPU-hours."]}}